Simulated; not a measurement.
{"formula": "NaYZn2F8", "space_group": "I422", "property": "spin–orbit splittings at the band edges", "method": {"name": "r²SCAN with spin–orbit coupling", "program": "dft", "known_error": "In our tests on 11 semiconductors with no atom heavier than tellurium, r²SCAN's split-off energies were typically 5% under the measured ones (in Carrier and Wei, arXiv:cond-mat/0403409), while its gaps are usually too narrow, and its spin splittings have had only one test against measurement (Sakano et al., arXiv:1205.3005)."}, "notes": ["The bands, and so the gap, were made self-consistent with spin–orbit coupling, with no atom moved.", "Coordinates of k are in the reciprocal axes of the conventional cell.", "The remaining notes are on the crystal's structure and ground state.", "The gap of a halide in r²SCAN is typically 25 to 35% too narrow, by our tests."], "values": {"r²SCAN_gap_without_the_coupling_eV": 5.36, "r²SCAN_gap_with_the_coupling_eV": 5.36, "valence_top_at": "zone-boundary point k = (0.5, 0.5, 0)", "conduction_bottom_at": "Γ", "valence_spin_splitting_meV": 0, "valence_spin_splitting_coefficient_α_eV_Å": "under 0.05", "conduction_spin_splitting_meV": 0, "conduction_spin_splitting_coefficient_α_eV_Å": "under 0.05"}, "structure": {"cell": {"a": 5.319, "c": 10.403}, "sites": [["Na", "2a", 0, 0, 0], ["Y", "2b", 0, 0, 0.5], ["Zn", "4d", 0, 0.5, 0.25], ["F", "16k", 0.1838, 0.2987, 0.6238]], "relaxed_in": "r²SCAN", "starting_structure": "a calculated one, made by putting other elements into a structure from the Materials Project or the Crystallography Open Database and relaxing it with the learned potential PET-OMat"}, "ground_state": {"method": "r²SCAN", "program": "dft", "energy_above_hull_meV_per_atom": 52, "magnetic_order": "none"}, "notes_on_the_results": {"notes": ["Without the coupling, neither edge is a threefold level that lies clear of the other bands, so no split-off energy is given.", "Spins at the valence edge: the band's two branches lie within 1 meV of each other. Near the zone-boundary point k = (0.5, 0.5, 0) they have no splitting that is linear in k, or one with a coefficient under 0.05 eV Å.", "Spins at the conduction edge: the band's two branches lie within 1 meV of each other. Near Γ they have no splitting that is linear in k, or one with a coefficient under 0.05 eV Å."]}, "run_times": {"this_property": ["r²SCAN+SOC single point with band energies (12 atoms, 75 k-points, with a search for the band edges over many further k-points): 27 s on 16 vCPUs (Intel Xeon)."]}}